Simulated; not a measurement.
{"material": "amorphous B₀.₈Sc₀.₂O₁.₅ on GaAs", "family": "amorphous insulators on silicon, germanium and other cubic channels", "design": {"channel": "GaAs", "host": "B", "guest": "Sc", "share": 0.2, "nitrogen": 0}, "what": "one cell of amorphous B₀.₈Sc₀.₂O₁.₅", "formula": "Sc10B40O75", "method": "Quenched from the melt with the learned potential PET-MAD, which also gave the vibrations, and relaxed with its cell in r²SCAN (our DFT code). The gap with vibrations is from one snapshot, so its difference from the gap at rest is noisy. A gap is at Γ. It passes over one filled level for every 20 anions, and up to as many empty ones that are spread over fewer than ten atoms. The optical permittivity is from r²SCAN in VASP.", "check_against_measurements": {"summary": "This method failed its check, against internal photoemission from one group on 12 channels and photoemission from seven groups on silicon. Between channels, a change in the insulator's conduction edge over the channel's valence edge was 0.68 eV off (root mean square), where 0.5 was allowed and predicting no change gives 0.70. A change of insulator was 0.69 eV off for electrons, against 0.64, and 0.87 for holes, against 0.92. Without silica, both were about twice as far off as predicting no change. Against internal photoemission, the conduction edges of insulators other than silica lay 0.5 eV too low on silicon, on average, and 0.5 eV too high on germanium. Barriers for holes were 0.7 eV too high on average, and Al₂O₃'s and HfO₂'s on silicon 0.9 to 2.3 eV too high. Nine of the alloy channels weren't compared, SiGe among them. The channel's gap, which the barrier for electrons subtracts, is unchecked, as are the density, the permittivity and the bonds.", "properties": {}}, "caveats": ["By our own rule, a cell is partly crystallised if its cations' strongest Bragg peak is over half a perfect crystal's. Glassy ones have 0.15 to 0.4 of it, and some lie between.", "The hybrid's gaps of these glasses can miss those of real films by about 2 eV either way. Silica's is 9.9 eV against a measured 8.9 (Afanas'ev and Stesmans, 2000)."], "quench_ps": 13.8, "partly_crystallised": false, "density_g_cm3": 2.078, "optical_permittivity_zz": 2.411, "gap_ev": {"r2scan": 4.945, "hse06": 6.335, "dielectric_dependent_pbe0": 8.966, "dielectric_dependent_pbe0_with_vibrations": 8.633}, "cations": {"B": {"anions_around": 3.05, "median_bond_angstrom": 1.374}, "Sc": {"anions_around": 5.9, "median_bond_angstrom": 2.129}}, "largest_force_left_ev_angstrom": 0.032, "structure_from_learned_potential": {"lattice_angstrom": [[11.975, 0.0, 0.0], [0.0, 11.975, 0.0], [0.0, 0.0, 11.975]], "sites_fractional": [["Sc", 0.7203, 0.2727, 0.2209], ["O", 0.9298, 0.6327, 0.6184], ["O", 0.4991, 0.0701, 0.063], ["O", 0.2607, 0.3334, 0.4793], ["O", 0.0537, 0.5794, 0.9268], ["O", 0.2575, 0.7951, 0.6025], ["O", 0.0523, 0.0159, 0.4351], ["B", 0.6763, 0.7973, 0.6693], ["O", 0.0637, 0.5534, 0.5001], ["O", 0.7015, 0.1535, 0.7336], ["O", 0.6376, 0.8263, 0.7734], ["O", 0.116, 0.6212, 0.3127], ["O", 0.9715, 0.0464, 0.883], ["O", 0.9412, 0.9349, 0.2857], ["B", 0.0462, 0.8986, 0.7135], ["O", 0.0325, 0.8417, 0.6154], ["B", 0.0383, 0.2399, 0.2993], ["B", 0.9831, 0.1194, 0.9693], ["Sc", 0.2925, 0.9918, 0.7574], ["Sc", 0.9376, 0.6186, 0.8197], ["O", 0.7789, 0.75, 0.6609], ["B", 0.9169, 0.1438, 0.1628], ["B", 0.5752, 0.1311, 0.0083], ["B", 0.5215, 0.4993, 0.5212], ["B", 0.5614, 0.8317, 0.2055], ["Sc", 0.1616, 0.9302, 0.5265], ["B", 0.9683, 0.5347, 0.5626], ["O", 0.9576, 0.5005, 0.3416], ["O", 0.6402, 0.2104, 0.0629], ["B", 0.7716, 0.2107, 0.6631], ["B", 0.8595, 0.4115, 0.6805], ["B", 0.8517, 0.783, 0.9932], ["O", 0.7917, 0.3196, 0.6764], ["O", 0.5754, 0.5074, 0.4238], ["Sc", 0.2813, 0.5475, 0.2486], ["Sc", 0.4157, 0.7708, 0.6132], ["B", 0.1747, 0.0125, 0.1366], ["O", 0.4125, 0.0825, 0.2555], ["O", 0.6032, 0.8126, 0.5814], ["O", 0.9054, 0.1209, 0.0525], ["B", 0.4024, 0.8807, 0.9324], ["O", 0.8213, 0.1489, 0.579], ["B", 0.3645, 0.0348, 0.4964], ["O", 0.4034, 0.3095, 0.8396], ["Sc", 0.722, 0.5569, 0.3635], ["O", 0.8229, 0.1341, 0.2263], ["B", 0.75, 0.7474, 0.1759], ["O", 0.676, 0.844, 0.1806], ["O", 0.5626, 0.3055, 0.2655], ["O", 0.7802, 0.6451, 0.4887], ["B", 0.3698, 0.3658, 0.4771], ["B", 0.4241, 0.4188, 0.8664], ["O", 0.5222, 0.7342, 0.2497], ["B", 0.5039, 0.0324, 0.1769], ["B", 0.4496, 0.7248, 0.3377], ["O", 0.4908, 0.4731, 0.791], ["O", 0.0194, 0.1737, 0.2088], ["O", 0.9528, 0.2999, 0.344], ["O", 0.2509, 0.5756, 0.8886], ["B", 0.7897, 0.1094, 0.4795], ["O", 0.4488, 0.8922, 0.7334], ["O", 0.3561, 0.6672, 0.3377], ["B", 0.0707, 0.5276, 0.3753], ["B", 0.8243, 0.6776, 0.5835], ["O", 0.7387, 0.2587, 0.8973], ["O", 0.1567, 0.4424, 0.3508], ["O", 0.8703, 0.4759, 0.7688], ["O", 0.5953, 0.1177, 0.8954], ["B", 0.3213, 0.0212, 0.2891], ["B", 0.3277, 0.2306, 0.874], ["O", 0.3024, 0.02, 0.5894], ["O", 0.6995, 0.1395, 0.4178], ["O", 0.0807, 0.7979, 0.2393], ["O", 0.3231, 0.1322, 0.819], ["O", 0.5073, 0.8543, 0.9192], ["B", 0.6772, 0.1788, 0.8419], ["O", 0.7345, 0.6607, 0.2423], ["O", 0.4692, 0.0692, 0.4913], ["B", 0.5909, 0.8289, 0.4655], ["O", 0.4332, 0.6487, 0.7142], ["B", 0.4925, 0.553, 0.7118], ["O", 0.9783, 0.8689, 0.8013], ["O", 0.1428, 0.2442, 0.3469], ["B", 0.9023, 0.402, 0.3348], ["O", 0.275, 0.5646, 0.09], ["O", 0.0697, 0.1931, 0.9678], ["O", 0.6044, 0.0682, 0.2363], ["Sc", 0.1205, 0.6991, 0.5974], ["O", 0.1153, 0.6351, 0.7518], ["B", 0.9425, 0.9358, 0.8874], ["O", 0.2118, 0.0906, 0.064], ["O", 0.4433, 0.3017, 0.4122], ["B", 0.9566, 0.9921, 0.3884], ["O", 0.2425, 0.9774, 0.2214], ["O", 0.0703, 0.9636, 0.1335], ["B", 0.1849, 0.339, 0.3944], ["O", 0.131, 0.9739, 0.7128], ["O", 0.4112, 0.4551, 0.5309], ["O", 0.8507, 0.0219, 0.4288], ["O", 0.9194, 0.4355, 0.5792], ["O", 0.5641, 0.5385, 0.6197], ["O", 0.3913, 0.4648, 0.965], ["O", 0.3974, 0.4297, 0.2668], ["O", 0.6552, 0.8869, 0.3997], ["B", 0.7249, 0.274, 0.0094], ["B", 0.4702, 0.3578, 0.3073], ["O", 0.8836, 0.8933, 0.9734], ["B", 0.1423, 0.5965, 0.8605], ["B", 0.1047, 0.7355, 0.3328], ["O", 0.1218, 0.7788, 0.434], ["B", 0.533, 0.8601, 0.8023], ["O", 0.8367, 0.7595, 0.1054], ["O", 0.7885, 0.4027, 0.3201], ["O", 0.4876, 0.9132, 0.1824], ["Sc", 0.5364, 0.1542, 0.3709], ["O", 0.4852, 0.7783, 0.4402], ["O", 0.3022, 0.9993, 0.4015], ["Sc", 0.7387, 0.988, 0.291], ["B", 0.1781, 0.1773, 0.9972], ["B", 0.0329, 0.8971, 0.2198], ["O", 0.8396, 0.7062, 0.9146], ["O", 0.7814, 0.3369, 0.0816], ["B", 0.3022, 0.536, 0.9847], ["O", 0.3022, 0.9049, 0.9225], ["O", 0.2558, 0.2524, 0.9606]]}, "structure_after_r2scan": {"lattice_angstrom": [[11.824, 0.078, -0.189], [0.078, 11.977, 0.317], [-0.189, 0.317, 11.759]], "sites_fractional": [["Sc", 0.7331, 0.2887, 0.2383], ["O", 0.9219, 0.6374, 0.5706], ["O", 0.5031, 0.0331, 0.0561], ["O", 0.249, 0.3, 0.4665], ["O", 0.038, 0.5498, 0.9359], ["O", 0.2602, 0.7614, 0.6032], ["O", 0.063, 0.0146, 0.4478], ["B", 0.6829, 0.7901, 0.6873], ["O", 0.0726, 0.5393, 0.5022], ["O", 0.6919, 0.1582, 0.7283], ["O", 0.6517, 0.8071, 0.7952], ["O", 0.1215, 0.6271, 0.3151], ["O", 0.9703, 0.0558, 0.8592], ["O", 0.9456, 0.9422, 0.2938], ["B", 0.0699, 0.8895, 0.7265], ["O", 0.0456, 0.8368, 0.6289], ["B", 0.0127, 0.2571, 0.2661], ["B", 0.9734, 0.1331, 0.9404], ["Sc", 0.3231, 0.9912, 0.7747], ["Sc", 0.919, 0.6166, 0.8337], ["O", 0.7825, 0.7324, 0.6701], ["B", 0.9023, 0.1525, 0.1314], ["B", 0.5659, 0.1179, 0.0002], ["B", 0.5082, 0.459, 0.5375], ["B", 0.5803, 0.8147, 0.2271], ["Sc", 0.1768, 0.9131, 0.5354], ["B", 0.9628, 0.5332, 0.5441], ["O", 0.9614, 0.5082, 0.341], ["O", 0.6052, 0.2038, 0.058], ["B", 0.768, 0.2164, 0.6623], ["B", 0.8488, 0.4202, 0.6718], ["B", 0.8611, 0.7996, 0.0013], ["O", 0.7941, 0.3209, 0.6847], ["O", 0.5616, 0.4882, 0.4426], ["Sc", 0.286, 0.5598, 0.2534], ["Sc", 0.4225, 0.7785, 0.6251], ["B", 0.1607, 0.0255, 0.1306], ["O", 0.4126, 0.0677, 0.2454], ["O", 0.614, 0.8327, 0.5978], ["O", 0.8904, 0.1356, 0.0187], ["B", 0.4621, 0.945, 0.9774], ["O", 0.8176, 0.1586, 0.5776], ["B", 0.3848, 0.0133, 0.4966], ["O", 0.4134, 0.3216, 0.8368], ["Sc", 0.68, 0.5758, 0.359], ["O", 0.8136, 0.133, 0.2003], ["B", 0.7731, 0.7488, 0.1805], ["O", 0.6883, 0.8375, 0.1916], ["O", 0.5662, 0.3098, 0.2643], ["O", 0.7354, 0.6548, 0.4906], ["B", 0.3574, 0.3391, 0.4702], ["B", 0.4248, 0.4238, 0.8836], ["O", 0.555, 0.7149, 0.286], ["B", 0.5052, 0.0076, 0.1897], ["B", 0.461, 0.7288, 0.3582], ["O", 0.4903, 0.5031, 0.8317], ["O", 0.0042, 0.1892, 0.1785], ["O", 0.9178, 0.3197, 0.288], ["O", 0.236, 0.5614, 0.8893], ["B", 0.7947, 0.1251, 0.4731], ["O", 0.4583, 0.8682, 0.7644], ["O", 0.363, 0.6829, 0.3414], ["B", 0.0774, 0.5291, 0.3749], ["B", 0.8081, 0.6741, 0.5746], ["O", 0.7027, 0.2676, 0.8935], ["O", 0.1632, 0.4447, 0.3466], ["O", 0.8461, 0.4972, 0.7482], ["O", 0.5856, 0.107, 0.8878], ["B", 0.3163, 0.0195, 0.2885], ["B", 0.3334, 0.2391, 0.8502], ["O", 0.3423, 0.9671, 0.594], ["O", 0.7089, 0.1646, 0.4006], ["O", 0.0817, 0.806, 0.2363], ["O", 0.3359, 0.1499, 0.7853], ["O", 0.5501, 0.8788, 0.9456], ["B", 0.6594, 0.1818, 0.8347], ["O", 0.7608, 0.6503, 0.2308], ["O", 0.4835, 0.0624, 0.4861], ["B", 0.6029, 0.84, 0.4794], ["O", 0.4828, 0.6373, 0.6784], ["B", 0.5086, 0.5323, 0.7198], ["O", 0.0011, 0.8684, 0.8167], ["O", 0.1078, 0.2556, 0.3333], ["B", 0.8885, 0.427, 0.3222], ["O", 0.2675, 0.5711, 0.0919], ["O", 0.0605, 0.2063, 0.94], ["O", 0.6045, 0.0526, 0.2361], ["Sc", 0.1152, 0.6851, 0.6002], ["O", 0.0855, 0.6244, 0.7588], ["B", 0.948, 0.9443, 0.88], ["O", 0.1998, 0.101, 0.0533], ["O", 0.4326, 0.2882, 0.3981], ["B", 0.9664, 0.9997, 0.3961], ["O", 0.2254, 0.9923, 0.2257], ["O", 0.0564, 0.9754, 0.127], ["B", 0.1714, 0.3336, 0.3842], ["O", 0.1628, 0.9555, 0.7236], ["O", 0.394, 0.4211, 0.5334], ["O", 0.8592, 0.0397, 0.427], ["O", 0.9108, 0.4365, 0.5707], ["O", 0.5533, 0.4588, 0.6464], ["O", 0.3766, 0.4493, 0.9836], ["O", 0.4059, 0.444, 0.2644], ["O", 0.6692, 0.8922, 0.4074], ["B", 0.6864, 0.2759, 0.008], ["B", 0.4715, 0.3601, 0.304], ["O", 0.8787, 0.9094, 0.9625], ["B", 0.1227, 0.5764, 0.8664], ["B", 0.1027, 0.7396, 0.3338], ["O", 0.1106, 0.7788, 0.4373], ["B", 0.5516, 0.85, 0.8333], ["O", 0.8609, 0.7897, 0.1201], ["O", 0.7738, 0.434, 0.327], ["O", 0.4933, 0.8888, 0.2054], ["Sc", 0.5394, 0.1517, 0.3581], ["O", 0.4928, 0.7931, 0.4519], ["O", 0.308, 0.9952, 0.4039], ["Sc", 0.7533, 0.986, 0.2868], ["B", 0.1703, 0.185, 0.9727], ["B", 0.0287, 0.905, 0.2189], ["O", 0.8449, 0.7144, 0.9365], ["O", 0.7435, 0.3396, 0.0784], ["B", 0.2921, 0.5283, 0.9917], ["O", 0.357, 0.9514, 0.9417], ["O", 0.2527, 0.2511, 0.9306]]}, "run_times": ["r²SCAN and HSE06 on the channel's crystal in our DFT code (8 atoms): 46 s on 16 vCPUs (Intel Xeon).", "melt, quench and vibrations of the glass with PET-MAD, 6 runs (125 atoms): 2,431 to 2,560 s each on 4 vCPUs (AMD EPYC).", "r²SCAN relaxation of the glass in our DFT code, 6 runs (125 atoms): 290 to 943 s each on 16 vCPUs (AMD EPYC).", "levels of the glass in our DFT code, once with HSE06 and twice with dielectric-dependent PBE0, 6 runs (125 atoms): 259 to 428 s each on 16 vCPUs (AMD EPYC, Intel Xeon).", "melt and quench of the insulator on the channel with PET-MAD, 10 runs (260 atoms): 1,146 to 5,089 s each on 16 vCPUs (AMD EPYC).", "r²SCAN relaxation of the stack in our DFT code, 10 runs (260 atoms): 197 to 626 s each on 16 vCPUs (AMD EPYC, Intel Xeon)."]}